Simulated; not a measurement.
{"formula": "C5H3N3", "space_group": "P2_12_12_1", "property": "orbital make-up of the electronic states", "method": {"name": "r²SCAN+rVV10, with Löwdin's projections of the states", "program": "our DFT code", "known_error": "In our tests on 61 crystals, our DFT code and VASP agreed within 0.05 eV on a centre and 1 point on a share nine times in ten, but another choice of orbitals often changes a share by 10 to 60% of itself, and typically moves a centre by 0.1 eV, or by 0.3 for an early metal's d and 0.7 for a metal's p."}, "notes": ["Our DFT code projects the states on free atoms' orbitals, made orthogonal by Löwdin's method, and our own script averages over energy, so counts and shares are approximate.", "A shell's centre is the mean energy of the middle 80% of its filled states, over all its element's atoms, and its marks are the means around their 10% and 90% points. Its count includes its share of the bonds, so a formally empty shell has one too.", "Energies are from the valence-band top, and states are counted down to −12 eV. A shell may have gaps between its marks, so its centre is a mean and needn't be a level. Weight in a distant band can pull a mark far out, and the centre too.", "The shares of the highest filled and the lowest empty state are means over any states that are degenerate with them. Those within 0.3 eV can differ, since a flatter band nearby can outweigh that state.", "The rest of the states lies in shells that aren't named, such as most elements' outer s, or in no orbital, as between the atoms.", "The remaining notes are on the crystal's structure and ground state.", "In a crystal of molecules, the gap in r²SCAN+rVV10 was typically 35 to 45% narrower than by G₀W₀ in our tests."], "caution": "Some of these results are doubtful; see the notes after them.", "values": {"filled_shells": {"C 2p": {"electrons_per_atom": 2.6, "centre_eV": -4.97, "lower_mark_eV": -10.4, "upper_mark_eV": -1.3}, "H 1s": {"electrons_per_atom": 0.7, "centre_eV": -5.71, "lower_mark_eV": -10.3, "upper_mark_eV": -2.6}, "N 2p": {"electrons_per_atom": 3.6, "centre_eV": -3.09, "lower_mark_eV": -8.3, "upper_mark_eV": -0.4}}, "shares_within_0.3_eV_of_the_valence_band_top_percent": {"N 2p": 70, "C 2p": 14, "H 1s": 5, "the rest": 11}, "shares_within_0.3_eV_of_the_conduction_band_bottom_percent": {"C 2p": 58, "N 2p": 39, "the rest": 4}, "shares_of_the_highest_filled_state_percent": {"N 2p": 69, "C 2p": 14, "H 1s": 4, "the rest": 13}, "shares_of_the_lowest_empty_state_percent": {"C 2p": 59, "N 2p": 38, "the rest": 3}}, "structure": {"cell": {"a": 3.696, "b": 8.033, "c": 15.639}, "sites": [["C", "4a", 0.0474, 0.0846, 0.4002], ["C", "4a", 0.0533, 0.5278, 0.4178], ["C", "4a", 0.1163, 0.258, 0.3821], ["C", "4a", 0.1463, 0.5541, 0.7909], ["C", "4a", 0.2363, 0.5733, 0.3439], ["H", "4a", -0.0469, 0.6205, 0.4623], ["H", "4a", -0.0001, 0.5275, 0.7323], ["H", "4a", 0.214, 0.2977, 0.8285], ["N", "4a", -0.0094, 0.9444, 0.4094], ["N", "4a", -0.0087, 0.3689, 0.4378], ["N", "4a", 0.2052, 0.7143, 0.8092]], "relaxed_in": "r²SCAN+rVV10", "starting_structure": "a measured one from the Crystallography Open Database"}, "ground_state": {"method": "r²SCAN+rVV10", "program": "our DFT code", "energy_above_hull_meV_per_atom": 335, "magnetic_order": "none"}, "notes_on_the_results": {"notes": ["What a shell has below the lowest energy that is counted, as in the 2s bands of N, O and F, is left out, so its count can be short. That limit may run through a band here, so the marks and centres of C 2p and H 1s may depend on it.", "The remaining notes are on the crystal's structure and ground state.", "Its volume ends 10% smaller and its cell's a ends 7% shorter than in the measured structure from which it began. The calculation leaves out thermal and zero-point expansion."]}, "run_times": {"this_property": ["Our DFT code, r²SCAN+rVV10 single point with density of states (44 atoms, 63 k-points, 420-point k-mesh for the density of states): 1.9 min on 16 vCPUs (AMD EPYC)."]}}